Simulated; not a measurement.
{"series": "A free film of polar orthorhombic (Pca2₁) ZrO2 with (010) faces, 6 layers of cations thick, at its crystal's own lattice, with n × (NH3 taken up) on each face of the cell", "what_changes": "the number n", "about": "These values are gathered from the members' own records, and the series may have further members that aren't given here. A pair of members is compared in the methods that have both. The methods disagree on it if two put it in opposite orders, each by more than any stated margin, and it's otherwise too close to tell if one is within that margin. Signs are counted likewise. A percentage is null where the mean size is within the margin. Agreement between methods doesn't show that they're right.", "quantities": [{"quantity": "the mean surface energy of its two faces, against free NH3 at 0 K, in J/m²", "methods_and_checks": ["Single points, in VASP unless another code is named, on r²SCAN+rVV10 structures that the learned potential PET-MAD searched, at 0 K with static nuclei. One-shot HSE06 is HSE06's energy and levels on r²SCAN+rVV10's orbitals, without self-consistency. r²SCAN+rVV10's adsorption energies of water, with no vibrations, against 10 heats measured on oxides' powders: 39% off on average (our mark is 25%), and 10 are too large in size; the changes between them are 59% off (mark 50%), and 26 of 33 go the right way. This missed our marks. r²SCAN+rVV10's adsorption energies of water and ammonia, with no vibrations, against 6 from thermal desorption off single faces of TiO2 and MgO: 24% off on average (our mark is 25%), and 5 are too large in size; the changes between them are 40% off (mark 50%), and 6 of 6 go the right way. This met our marks. r²SCAN+rVV10's surface energies with water, against 7 measured on powders: 62% off on average (our mark is 25%), and 0 are too large in size; the changes between them are 92% off (mark 50%), and 13 of 17 go the right way. This missed our marks. A search with twice the effort, from another seed, found a lower form, by over 0.02 J/m², in 3 of 34 films with an ending or moved ions that keep their phase. The largest gain was 0.09 J/m², or 8% of their mean surface energy. The records give the forms so found, but a film with no such start may have missed as much."], "members": [{"member": "n = 1", "note": "The bare film that its change counts from is only metastable, 0.37 J/m² over one that has left the phase, in r²SCAN+rVV10.", "r²SCAN+rVV10": 1.143, "r²SCAN": 1.013, "PBEsol": 0.859, "LDA": 0.862, "one-shot HSE06": 0.981, "HSE06": 0.977}, {"member": "n = 2", "note": "The first empty level of the film lies so near the vacuum's that it may be a state of the vacuum. The bare film that its change counts from is only metastable, 0.37 J/m² over one that has left the phase, in r²SCAN+rVV10.", "r²SCAN+rVV10": 0.467, "r²SCAN": 0.467, "PBEsol": 0.309, "LDA": 0.027, "one-shot HSE06": 0.58, "HSE06": 0.573}], "agreement": {"margin": 0.02, "all methods": {"on_each_member's_sign": {"agree": 2, "disagree": 0}, "on_each_pair's_order": {"agree": 1, "disagree": 0}}, "r²SCAN against r²SCAN+rVV10": {"on_each_member's_sign": {"agree": 2, "disagree": 0}, "on_each_pair's_order": {"agree": 1, "disagree": 0}, "mean_difference": -0.065, "mean_absolute_difference_as_percent_of_the_mean_size": 8.1, "mean_absolute_difference_in_changes_between_members_as_percent_of_their_mean_size": 19.2}, "PBEsol against r²SCAN+rVV10": {"on_each_member's_sign": {"agree": 2, "disagree": 0}, "on_each_pair's_order": {"agree": 1, "disagree": 0}, "mean_difference": -0.221, "mean_absolute_difference_as_percent_of_the_mean_size": 27.5, "mean_absolute_difference_in_changes_between_members_as_percent_of_their_mean_size": 18.6}, "LDA against r²SCAN+rVV10": {"on_each_member's_sign": {"agree": 2, "disagree": 0}, "on_each_pair's_order": {"agree": 1, "disagree": 0}, "mean_difference": -0.361, "mean_absolute_difference_as_percent_of_the_mean_size": 44.8, "mean_absolute_difference_in_changes_between_members_as_percent_of_their_mean_size": 23.5}, "one-shot HSE06 against r²SCAN+rVV10": {"on_each_member's_sign": {"agree": 2, "disagree": 0}, "on_each_pair's_order": {"agree": 1, "disagree": 0}, "mean_difference": -0.0245, "mean_absolute_difference_as_percent_of_the_mean_size": 17.1, "mean_absolute_difference_in_changes_between_members_as_percent_of_their_mean_size": 40.7}, "HSE06 against r²SCAN+rVV10": {"on_each_member's_sign": {"agree": 2, "disagree": 0}, "on_each_pair's_order": {"agree": 1, "disagree": 0}, "mean_difference": -0.03, "mean_absolute_difference_as_percent_of_the_mean_size": 16.9, "mean_absolute_difference_in_changes_between_members_as_percent_of_their_mean_size": 40.2}}}, {"quantity": "the film's energy over the compound's usual crystal, against free NH3 at 0 K, in meV per cation", "methods_and_checks": ["Single points, in VASP unless another code is named, on r²SCAN+rVV10 structures that the learned potential PET-MAD searched, at 0 K with static nuclei. One-shot HSE06 is HSE06's energy and levels on r²SCAN+rVV10's orbitals, without self-consistency. r²SCAN+rVV10's adsorption energies of water, with no vibrations, against 10 heats measured on oxides' powders: 39% off on average (our mark is 25%), and 10 are too large in size; the changes between them are 59% off (mark 50%), and 26 of 33 go the right way. This missed our marks. r²SCAN+rVV10's adsorption energies of water and ammonia, with no vibrations, against 6 from thermal desorption off single faces of TiO2 and MgO: 24% off on average (our mark is 25%), and 5 are too large in size; the changes between them are 40% off (mark 50%), and 6 of 6 go the right way. This met our marks. r²SCAN+rVV10's surface energies with water, against 7 measured on powders: 62% off on average (our mark is 25%), and 0 are too large in size; the changes between them are 92% off (mark 50%), and 13 of 17 go the right way. This missed our marks. A search with twice the effort, from another seed, found a lower form, by over 0.02 J/m², in 3 of 34 films with an ending or moved ions that keep their phase. The largest gain was 0.09 J/m², or 8% of their mean surface energy. The records give the forms so found, but a film with no such start may have missed as much."], "members": [{"member": "n = 1", "note": "The bare film that its change counts from is only metastable, 0.37 J/m² over one that has left the phase, in r²SCAN+rVV10.", "r²SCAN+rVV10": 353.6, "r²SCAN": 332.5, "PBEsol": 292.0, "LDA": 280.6, "one-shot HSE06": 336.1, "HSE06": 335.0}, {"member": "n = 2", "note": "The first empty level of the film lies so near the vacuum's that it may be a state of the vacuum. The bare film that its change counts from is only metastable, 0.37 J/m² over one that has left the phase, in r²SCAN+rVV10.", "r²SCAN+rVV10": 165.1, "r²SCAN": 180.1, "PBEsol": 138.5, "LDA": 47.6, "one-shot HSE06": 224.2, "HSE06": 222.5}], "agreement": {"margin": 3.0, "all methods": {"on_each_member's_sign": {"agree": 2, "disagree": 0}, "on_each_pair's_order": {"agree": 1, "disagree": 0}}, "r²SCAN against r²SCAN+rVV10": {"on_each_member's_sign": {"agree": 2, "disagree": 0}, "on_each_pair's_order": {"agree": 1, "disagree": 0}, "mean_difference": -3.05, "mean_absolute_difference_as_percent_of_the_mean_size": 7.0, "mean_absolute_difference_in_changes_between_members_as_percent_of_their_mean_size": 19.2}, "PBEsol against r²SCAN+rVV10": {"on_each_member's_sign": {"agree": 2, "disagree": 0}, "on_each_pair's_order": {"agree": 1, "disagree": 0}, "mean_difference": -44.1, "mean_absolute_difference_as_percent_of_the_mean_size": 17.0, "mean_absolute_difference_in_changes_between_members_as_percent_of_their_mean_size": 18.6}, "LDA against r²SCAN+rVV10": {"on_each_member's_sign": {"agree": 2, "disagree": 0}, "on_each_pair's_order": {"agree": 1, "disagree": 0}, "mean_difference": -95.2, "mean_absolute_difference_as_percent_of_the_mean_size": 36.7, "mean_absolute_difference_in_changes_between_members_as_percent_of_their_mean_size": 23.6}, "one-shot HSE06 against r²SCAN+rVV10": {"on_each_member's_sign": {"agree": 2, "disagree": 0}, "on_each_pair's_order": {"agree": 1, "disagree": 0}, "mean_difference": 20.8, "mean_absolute_difference_as_percent_of_the_mean_size": 14.8, "mean_absolute_difference_in_changes_between_members_as_percent_of_their_mean_size": 40.6}, "HSE06 against r²SCAN+rVV10": {"on_each_member's_sign": {"agree": 2, "disagree": 0}, "on_each_pair's_order": {"agree": 1, "disagree": 0}, "mean_difference": 19.4, "mean_absolute_difference_as_percent_of_the_mean_size": 14.7, "mean_absolute_difference_in_changes_between_members_as_percent_of_their_mean_size": 40.3}}}, {"quantity": "the film's gap, in eV", "methods_and_checks": ["Single points, in VASP unless another code is named, on r²SCAN+rVV10 structures that the learned potential PET-MAD searched, at 0 K with static nuclei. One-shot HSE06 is HSE06's energy and levels on r²SCAN+rVV10's orbitals, without self-consistency. The crystals' ionisation energies in HSE06, one-shot or self-consistent, against 9 from photoemission on oxides and GaN: 7% off on average (our mark is 10%), and 3 are too large in size; the changes between them are 71% off (mark 50%), and 24 of 27 go the right way. This missed our marks. A search with twice the effort, from another seed, found a lower form, by over 0.02 J/m², in 3 of 34 films with an ending or moved ions that keep their phase. The largest gain was 0.09 J/m², or 8% of their mean surface energy. The records give the forms so found, but a film with no such start may have missed as much. With hydrogen on the faces, the levels depend on which of several nearly tied arrangements is lowest. In 33 of our first 94 watered films with several forms, those within 0.1 eV of each other differed by over 0.5 eV in the vacuum's step, and by up to 1.9 eV, or 30% of an ionisation energy. One-shot gaps are wider than self-consistent ones by 10% in TiO2, 32% in CeO2, and within 5% of them in our other compounds that had both."], "members": [{"member": "n = 1", "note": "The bare film that its change counts from is only metastable, 0.37 J/m² over one that has left the phase, in r²SCAN+rVV10.", "r²SCAN+rVV10": 4.24, "one-shot HSE06": 5.44, "HSE06": 5.34}, {"member": "n = 2", "note": "The first empty level of the film lies so near the vacuum's that it may be a state of the vacuum. The bare film that its change counts from is only metastable, 0.37 J/m² over one that has left the phase, in r²SCAN+rVV10.", "r²SCAN+rVV10": 4.14, "one-shot HSE06": 4.78, "HSE06": 4.69}], "agreement": {"margin": 0.05, "all methods": {"on_each_member's_sign": {"agree": 2, "disagree": 0}, "on_each_pair's_order": {"agree": 1, "disagree": 0}}, "one-shot HSE06 against r²SCAN+rVV10": {"on_each_member's_sign": {"agree": 2, "disagree": 0}, "on_each_pair's_order": {"agree": 1, "disagree": 0}, "mean_difference": 0.92, "mean_absolute_difference_as_percent_of_the_mean_size": 22.0, "mean_absolute_difference_in_changes_between_members_as_percent_of_their_mean_size": 560.0}, "HSE06 against r²SCAN+rVV10": {"on_each_member's_sign": {"agree": 2, "disagree": 0}, "on_each_pair's_order": {"agree": 1, "disagree": 0}, "mean_difference": 0.825, "mean_absolute_difference_as_percent_of_the_mean_size": 19.7, "mean_absolute_difference_in_changes_between_members_as_percent_of_their_mean_size": 550.0}}}, {"quantity": "the crystal's ionisation energy through the film's faces, as their mean, in eV", "methods_and_checks": ["Single points, in VASP unless another code is named, on r²SCAN+rVV10 structures that the learned potential PET-MAD searched, at 0 K with static nuclei. One-shot HSE06 is HSE06's energy and levels on r²SCAN+rVV10's orbitals, without self-consistency. The crystals' ionisation energies in HSE06, one-shot or self-consistent, against 9 from photoemission on oxides and GaN: 7% off on average (our mark is 10%), and 3 are too large in size; the changes between them are 71% off (mark 50%), and 24 of 27 go the right way. This missed our marks. A search with twice the effort, from another seed, found a lower form, by over 0.02 J/m², in 3 of 34 films with an ending or moved ions that keep their phase. The largest gain was 0.09 J/m², or 8% of their mean surface energy. The records give the forms so found, but a film with no such start may have missed as much. With hydrogen on the faces, the levels depend on which of several nearly tied arrangements is lowest. In 33 of our first 94 watered films with several forms, those within 0.1 eV of each other differed by over 0.5 eV in the vacuum's step, and by up to 1.9 eV, or 30% of an ionisation energy. One-shot gaps are wider than self-consistent ones by 10% in TiO2, 32% in CeO2, and within 5% of them in our other compounds that had both."], "members": [{"member": "n = 1", "note": "The bare film that its change counts from is only metastable, 0.37 J/m² over one that has left the phase, in r²SCAN+rVV10.", "r²SCAN+rVV10": 5.67, "one-shot HSE06": 6.41, "HSE06": 6.38}, {"member": "n = 2", "note": "The first empty level of the film lies so near the vacuum's that it may be a state of the vacuum. The bare film that its change counts from is only metastable, 0.37 J/m² over one that has left the phase, in r²SCAN+rVV10.", "r²SCAN+rVV10": 4.54, "one-shot HSE06": 5.29, "HSE06": 5.22}], "agreement": {"margin": 0.05, "all methods": {"on_each_member's_sign": {"agree": 2, "disagree": 0}, "on_each_pair's_order": {"agree": 1, "disagree": 0}}, "one-shot HSE06 against r²SCAN+rVV10": {"on_each_member's_sign": {"agree": 2, "disagree": 0}, "on_each_pair's_order": {"agree": 1, "disagree": 0}, "mean_difference": 0.745, "mean_absolute_difference_as_percent_of_the_mean_size": 14.6, "mean_absolute_difference_in_changes_between_members_as_percent_of_their_mean_size": 0.9}, "HSE06 against r²SCAN+rVV10": {"on_each_member's_sign": {"agree": 2, "disagree": 0}, "on_each_pair's_order": {"agree": 1, "disagree": 0}, "mean_difference": 0.695, "mean_absolute_difference_as_percent_of_the_mean_size": 13.6, "mean_absolute_difference_in_changes_between_members_as_percent_of_their_mean_size": 2.7}}}, {"quantity": "the energy of the change from the bare film, against free NH3 at 0 K, in eV for each (NH3 taken up)", "methods_and_checks": ["Single points, in VASP unless another code is named, on r²SCAN+rVV10 structures that the learned potential PET-MAD searched, at 0 K with static nuclei. One-shot HSE06 is HSE06's energy and levels on r²SCAN+rVV10's orbitals, without self-consistency. r²SCAN+rVV10's adsorption energies of water, with no vibrations, against 10 heats measured on oxides' powders: 39% off on average (our mark is 25%), and 10 are too large in size; the changes between them are 59% off (mark 50%), and 26 of 33 go the right way. This missed our marks. r²SCAN+rVV10's adsorption energies of water and ammonia, with no vibrations, against 6 from thermal desorption off single faces of TiO2 and MgO: 24% off on average (our mark is 25%), and 5 are too large in size; the changes between them are 40% off (mark 50%), and 6 of 6 go the right way. This met our marks. r²SCAN+rVV10's surface energies with water, against 7 measured on powders: 62% off on average (our mark is 25%), and 0 are too large in size; the changes between them are 92% off (mark 50%), and 13 of 17 go the right way. This missed our marks. A search with twice the effort, from another seed, found a lower form, by over 0.02 J/m², in 3 of 34 films with an ending or moved ions that keep their phase. The largest gain was 0.09 J/m², or 8% of their mean surface energy. The records give the forms so found, but a film with no such start may have missed as much."], "members": [{"member": "n = 1", "note": "The bare film that its change counts from is only metastable, 0.37 J/m² over one that has left the phase, in r²SCAN+rVV10.", "r²SCAN+rVV10": -1.59, "r²SCAN": -1.421, "PBEsol": -1.422, "LDA": -1.786, "one-shot HSE06": -1.283, "HSE06": -1.287}, {"member": "n = 2", "note": "The first empty level of the film lies so near the vacuum's that it may be a state of the vacuum. The bare film that its change counts from is only metastable, 0.37 J/m² over one that has left the phase, in r²SCAN+rVV10.", "r²SCAN+rVV10": -1.36, "r²SCAN": -1.168, "PBEsol": -1.171, "LDA": -1.592, "one-shot HSE06": -0.977, "HSE06": -0.981}], "agreement": {"margin": 0.03, "all methods": {"on_each_member's_sign": {"agree": 2, "disagree": 0}, "on_each_pair's_order": {"agree": 1, "disagree": 0}}, "r²SCAN against r²SCAN+rVV10": {"on_each_member's_sign": {"agree": 2, "disagree": 0}, "on_each_pair's_order": {"agree": 1, "disagree": 0}, "mean_difference": 0.181, "mean_absolute_difference_as_percent_of_the_mean_size": 12.2, "mean_absolute_difference_in_changes_between_members_as_percent_of_their_mean_size": 10.0}, "PBEsol against r²SCAN+rVV10": {"on_each_member's_sign": {"agree": 2, "disagree": 0}, "on_each_pair's_order": {"agree": 1, "disagree": 0}, "mean_difference": 0.179, "mean_absolute_difference_as_percent_of_the_mean_size": 12.1, "mean_absolute_difference_in_changes_between_members_as_percent_of_their_mean_size": 9.1}, "LDA against r²SCAN+rVV10": {"on_each_member's_sign": {"agree": 2, "disagree": 0}, "on_each_pair's_order": {"agree": 1, "disagree": 0}, "mean_difference": -0.214, "mean_absolute_difference_as_percent_of_the_mean_size": 14.5, "mean_absolute_difference_in_changes_between_members_as_percent_of_their_mean_size": 15.7}, "one-shot HSE06 against r²SCAN+rVV10": {"on_each_member's_sign": {"agree": 2, "disagree": 0}, "on_each_pair's_order": {"agree": 1, "disagree": 0}, "mean_difference": 0.345, "mean_absolute_difference_as_percent_of_the_mean_size": 23.4, "mean_absolute_difference_in_changes_between_members_as_percent_of_their_mean_size": 33.0}, "HSE06 against r²SCAN+rVV10": {"on_each_member's_sign": {"agree": 2, "disagree": 0}, "on_each_pair's_order": {"agree": 1, "disagree": 0}, "mean_difference": 0.341, "mean_absolute_difference_as_percent_of_the_mean_size": 23.1, "mean_absolute_difference_in_changes_between_members_as_percent_of_their_mean_size": 33.0}}}, {"quantity": "the mean surface stress, in N/m", "methods_and_checks": ["Single points, in VASP unless another code is named, on r²SCAN+rVV10 structures that the learned potential PET-MAD searched, at 0 K with static nuclei. One-shot HSE06 is HSE06's energy and levels on r²SCAN+rVV10's orbitals, without self-consistency. It hasn't been checked against measurements. A search with twice the effort, from another seed, found a lower form, by over 0.02 J/m², in 3 of 34 films with an ending or moved ions that keep their phase. The largest gain was 0.09 J/m², or 8% of their mean surface energy. The records give the forms so found, but a film with no such start may have missed as much."], "members": [{"member": "n = 1", "note": "The bare film that its change counts from is only metastable, 0.37 J/m² over one that has left the phase, in r²SCAN+rVV10.", "r²SCAN+rVV10": -0.61}, {"member": "n = 2", "note": "The first empty level of the film lies so near the vacuum's that it may be a state of the vacuum. The bare film that its change counts from is only metastable, 0.37 J/m² over one that has left the phase, in r²SCAN+rVV10.", "r²SCAN+rVV10": -0.81}]}, {"quantity": "the polar shift in the film's middle, as a percentage of the crystal's", "methods_and_checks": ["Single points, in VASP unless another code is named, on r²SCAN+rVV10 structures that the learned potential PET-MAD searched, at 0 K with static nuclei. One-shot HSE06 is HSE06's energy and levels on r²SCAN+rVV10's orbitals, without self-consistency. It hasn't been checked against measurements. A search with twice the effort, from another seed, found a lower form, by over 0.02 J/m², in 3 of 34 films with an ending or moved ions that keep their phase. The largest gain was 0.09 J/m², or 8% of their mean surface energy. The records give the forms so found, but a film with no such start may have missed as much. With hydrogen on the faces, the levels depend on which of several nearly tied arrangements is lowest. In 33 of our first 94 watered films with several forms, those within 0.1 eV of each other differed by over 0.5 eV in the vacuum's step, and by up to 1.9 eV, or 30% of an ionisation energy."], "members": [{"member": "n = 1", "note": "The bare film that its change counts from is only metastable, 0.37 J/m² over one that has left the phase, in r²SCAN+rVV10.", "r²SCAN+rVV10": 105.0}, {"member": "n = 2", "note": "The first empty level of the film lies so near the vacuum's that it may be a state of the vacuum. The bare film that its change counts from is only metastable, 0.37 J/m² over one that has left the phase, in r²SCAN+rVV10.", "r²SCAN+rVV10": 105.0}]}]}